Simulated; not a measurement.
{"formula": "BN", "space_group": "P6_3/mmc", "property": "point defect", "of": {"defect": "Nb on B's site"}, "method": {"name": "HSE06 supercell at one k-point, with the atoms relaxed from where r²SCAN+rVV10 left them after a search in PBEsol, and corrected for its size", "program": "VASP 6.6.1, with our DFT code for the band gap and the permittivities, and pydefect 0.10.1 for the correction", "known_error": "Twelve levels of V to Ni in five semiconductors, none an oxide or halide, lay 0.2 eV too near the valence band on average and up to 0.75; those tests had no relaxation in the hybrid and no 4d or 5d guest. This method failed a later check on impurities of many sorts, though it would have passed without the cases in Ge. It missed 11 of 52 measured levels, and we allowed at most a fifth. With each missed one put at a band edge, it was off by 17% of the gap on average, and a guess of mid-gap by 24%. That leaves out 54 more, which it hadn't settled or hadn't been run for. Of the 33 in hosts other than Ge it missed 2, and was off by 9%, against that guess's 24%."}, "notes": ["Charges from +2 to −4 were calculated, in a supercell of 96 atoms whose images lie 9.9 Å apart. There, at one mean-value k-point, away from Γ, VASP relaxed 20 defect structures with PBEsol, and then, with r²SCAN+rVV10, the best at each charge that the defect held. A relaxation stops, often at its first step in the second functional, once it is predicted to gain under 4 meV more in the first or 8 meV in the second, and that gain is counted. One that runs out of steps may have up to 50 meV left. The size correction (after Kumagai and Oba) uses a static permittivity of 3.2 to 6.3 by axis.", "Each charge's spin was chosen at a k-point that splits degenerate levels, and in PBEsol unless another came close there, so a higher one may be the true one. Only the nearest neighbours are listed, so longer bonds may be left out.", "The remaining notes are on the crystal's structure and ground state.", "The gap in r²SCAN+rVV10 is typically 20 to 30% too narrow, by our tests."], "caution": "Some of these results are doubtful; see the notes after them.", "values": {"stable_charges": null, "transition_levels": null}, "structure": {"cell": {"a": 2.501, "c": 6.526}, "sites": [["B", "2c", "1/3", "2/3", 0.25], ["N", "2d", "1/3", "2/3", 0.75]], "relaxed_in": "r²SCAN+rVV10", "starting_structure": "a measured one from the Crystallography Open Database"}, "ground_state": {"method": "r²SCAN+rVV10", "program": "our DFT code", "energy_above_hull_meV_per_atom": 0, "magnetic_order": "none"}, "notes_on_the_results": {"notes": ["The defect's levels aren't settled, since at a charge of −4 the whole cell rearranged. The study goes on without counting those runs of the defect, so none of the numbers below is settled. That leaves no calculated state at a charge of −4, though one there may be stable. It may lie far lower, so any formation energy below may be far too high, and any charge beyond those that were calculated is a guess.", "VASP then relaxed the perfect cell and seven of the defect's structures in HSE06, on the same lattice but without dispersion forces. The perfect cell's atoms hardly moved. The valence-band top is the perfect cell's highest level, moved by r²SCAN's step from its k-point to the true top, and the gap of 5.5 eV is HSE06's by our DFT code.", "As the Fermi level rises through the gap, the defect's charge goes from +2 to +1, then 0, then −1, then −2. (+2/+1) lies 1.29 eV above the valence-band top and 4.23 eV below the conduction-band bottom. (+1/0) lies 2.73 eV above the valence-band top and 2.79 eV below the conduction-band bottom. (0/−1) lies 4.44 eV above the valence-band top and 1.07 eV below the conduction-band bottom. (−1/−2) lies 5.22 eV above the valence-band top and 0.30 eV below the conduction-band bottom.", "Counting from the valence-band top, the study from r²SCAN+rVV10's energies, in the same gap, has (+2/+1) at 1.41 eV; (+1/0) at 2.73 eV; (0/−1) at 4.43 eV; (−1/−2) at 5.24 eV.", "At a charge of +2, it has 4 N at 1.87 to 2.25 Å, where B had 3 N at 1.44 Å, and lies 1.1 Å off the site. At a charge of +1, with one unpaired electron and 87% of the atoms' spin on one Nb, it has 4 N at 1.91 to 2.29 Å, where B had 3 N at 1.44 Å, and lies 1.1 Å off the site. At a charge of 0, with two unpaired electrons and 85% of the atoms' spin on one Nb, it has 4 N at 1.98 to 2.29 Å, where B had 3 N at 1.44 Å, and lies 1.2 Å off the site. At a charge of −1, with one unpaired electron and 76% of the atoms' spin on one Nb, it has 4 N at 2.00 to 2.27 Å and 1 B at 2.33 Å, where B had 3 N at 1.44 Å, and lies 1.3 Å off the site. At a charge of −2, it has 4 N at 2.03 to 2.25 Å and 3 B at 2.33 to 2.37 Å, where B had 3 N at 1.44 Å, and lies 1.4 Å off the site.", "The defect's own relaxation in HSE06 gained 0.03 eV at +2, 0.03 eV at +1, 0.02 eV at 0, 0.02 eV at −1, 0.02 eV at −2 and 0.04 eV at −3.", "At a charge of +1 the defect can capture an electron from the conduction-band bottom, which frees 2.79 eV. Its luminescence isn't settled, since its levels aren't, so these numbers are only for information. The atoms then move, by 1.1 amu^½ Å in mass-weighted distance, and give 0.44 eV to phonons, so the emission peaks at 2.35 eV. Of that relaxation, 0.13 eV is the correction for the cell's size, mostly for the ions' polarisation beyond it. The motion and its forces are only those within the cell. By the forces that set off that motion, the phonons' mean energy is 125 meV, and so the Huang–Rhys factor is 3.5. That makes the band 0.55 eV wide at half its height in the cold, and 0.56 eV at 300 K. The two states' parabolas cross 3.2 eV up, which is the classical barrier to capture without light. Any error in HSE06's gap passes into these energies.", "At a charge of −4 at least one starting structure didn't settle, or rearranged the whole cell, and is left out. Where Nb has a partly filled d or f shell, its levels are less sure, since its starting structures and spins come from semilocal functionals, and a hybrid too can misplace such a shell.", "These further numbers aren't settled. A state at a charge of −4 isn't counted, since the whole cell rearranged before the hybrid's own relaxation. If it is counted, then by HSE06's own states, at +2, +1, 0, −1, −2, −3 and −4, the uncounted state at a charge of −4 misses being stable by 1.19 eV.", "No functional gave this defect settled charges or levels, so there are none to compare.", "Across a series of dopants on B's site in this crystal, r²SCAN+rVV10, HSE06 and DD-RSH-CAM mostly agree on the trend of the levels that all three give as values. Among 12 dopants, 66 pairs of those levels have the same charges and lie at least 5% of the gap apart in some functional, and all three put 54 of these pairs in the same order. That leaves out any level that one of them doesn't settle, on which they may agree less. On whether a dopant can turn positive, negative, both or neither anywhere in the gap, they agree for 9 of the 9 whose stable charges all three give."]}, "run_times": {"this_property": ["Our DFT code, r²SCAN single point, 2 runs (4 atoms): 3 s (324 k-points) and 7 s (1,350 k-points) on 4 vCPUs.", "Our DFT code, r²SCAN single point with band energies, 4 runs (4 atoms): from 2 s (720 k-points, bands at 4 k-points) to 4 s (324 k-points, bands at 140 k-points) on 4 vCPUs, summing to 12 s.", "Our DFT code, HSE06 single point with band energies (4 atoms, 192 k-points, bands at 6 k-points): 12 s on 16 vCPUs (AMD EPYC).", "Our DFT code, r²SCAN DFPT Γ-point phonons, permittivity and Born charges with their ground state (4 atoms, 324 k-points, further k-points of its own for the field's response): 8 s on 4 vCPUs (Intel Xeon 6975P-C).", "pydefect, finite-size charge corrections, 28 runs: 2 to 3 s each on 4 vCPUs (AMD EPYC), summing to 77 s.", "Its runs, timed or not, include those on the perfect crystal, and the semilocal search for the defect's structures."]}}